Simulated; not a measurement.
{"formula": "Zn2CoO4", "space_group": "P4_122", "property": "Bader charges", "method": {"name": "r²SCAN+U (U = 2.3 eV on Co), with Bader's analysis of the density", "program": "our DFT code", "known_error": "In our tests on over 100 crystals, our DFT code's and VASP's mean charges of an element differed by 0.01 e in the median, and by about 0.3 e at most, in perchlorates, where our DFT code's match a calculation with all the electrons."}, "notes": ["Sites are numbered by element in the order of the structure's list, and are given only where an element's atoms differ by 0.05 e or more.", "A Bader charge is not an oxidation state: in a salt it's usually smaller, and in an alloy it also counts how the atoms share the space.", "Our own script averages the atoms' charges, and gives any maximum of the density on a bond between two like atoms of a non-metal or metalloid to those atoms.", "The remaining notes are on the crystal's structure and ground state.", "In our tests on oxides, the gap in r²SCAN with a U missed measured ones by 0.5 eV on average, and was about as often too wide as too narrow.", "r²SCAN+U can choose the wrong magnetic order, or give one to a crystal that really has none."], "values": {"mean_charges_e": {"Zn": 1.36, "Co": 1.69, "O": -1.1}, "charges_of_unlike_sites_e": {"O1": -1.14, "O2": -1.06}, "mean_basin_volumes_Å3": {"Zn": 9.5, "Co": 6.7, "O": 11.2}}, "structure": {"cell": {"a": 5.862, "c": 8.211}, "sites": [["Zn", "4a", 0, 0.25, 0], ["Zn", "4c", 0.2505, 0.2505, 0.375], ["Co", "4b", 0.5, 0.2574, 0], ["O", "8d", 0.033, 0.2735, 0.7498], ["O", "8d", 0.2718, 0.4824, 0.9813]], "relaxed_in": "r²SCAN+U (U = 2.3 eV on Co)", "starting_structure": "a calculated one from the Alexandria database"}, "ground_state": {"method": "r²SCAN+U", "program": "our DFT code", "energy_above_hull_meV_per_atom": 79, "magnetic_order": "antiferromagnetic"}, "run_times": {"this_property": ["Our DFT code, r²SCAN+U single point with Bader charges (28 atoms, 150 k-points, spin-polarised): 2.0 min on 16 vCPUs (AMD EPYC)."]}}